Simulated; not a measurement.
{"formula": "MgIrAuZn", "space_group": "Pmmm", "property": "Mössbauer parameters", "of": {"nucleus": "193Ir"}, "method": {"name": "r²SCAN", "program": "dft", "known_error": "These runs use's own PAW data, which differ from the ground state's."}, "notes": ["Spin–orbit coupling is left out, which can move the gradients at and beside Ir and Au. In our tests it moved some heavy elements' by next to nothing, and Bi's in Bi₂Se₃ by over half."], "values": {"sites": {"Ir": {"isomer_shift_mm_per_s": -1.11, "quadrupole_splitting_mm_per_s": 1.59, "Vzz_1e21_V_per_m2": 9.9, "asymmetry": 0.5, "Vzz_axis": "along a"}}}, "structure": {"cell": {"a": 3.558, "b": 4.063, "c": 4.148}, "sites": [["Mg", "1a", 0, 0, 0], ["Ir", "1d", 0.5, 0, 0.5], ["Au", "1f", 0.5, 0.5, 0], ["Zn", "1g", 0, 0.5, 0.5]], "relaxed_in": "r²SCAN", "starting_structure": "a calculated one from the Alexandria database"}, "ground_state": {"method": "r²SCAN", "program": "dft", "energy_above_hull_meV_per_atom": 49, "magnetic_order": "none"}, "notes_on_the_results": {"notes": ["The parameters are for atoms at rest. Velocities are for the γ ray of 73 keV. The splitting has the sign of eQVzz, for the ground level's tabulated quadrupole moment Q of +751 mb (Stone, IAEA, INDC(NDS)-0833, 2021).", "By Löwdin's projections in the DFT code, Ir's d orbitals hold 8.62 electrons, and dxy + dx²−y² − (dxz + dyz)/2 − dz² is −0.03, with z along the axis of Vzz. These counts move charge from anions to cations, so they compare only between sites with like neighbours, and to about 0.03 electron. A positive imbalance makes Vzz more positive, but uneven p orbitals, which aren't counted, often outweigh it.", "The isomer shift is against Ir metal, from the density at the nucleus by a straight line that is fitted to the measured shifts of 7 sites. So few sites make the known error itself unsure, and five of them are complex ions, which we calculated in salts of our own choice."]}, "run_times": {"this_property": ["r²SCAN single point with electric field gradients (4 atoms, 16,560 k-points): 5.5 min on 4 vCPUs (Intel Xeon).", "r²SCAN single point with electric field gradients on a coarser k-mesh as a check (4 atoms, 6,272 k-points): 27 s on 4 vCPUs (Intel Xeon).", "r²SCAN single point (4 atoms, 3,432 k-points): 37 s on 4 vCPUs (AMD EPYC).", "Together these used 26 vCPU-minutes."]}}